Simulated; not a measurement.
{"formula": "NbWMo2", "space_group": "P4/mmm", "property": "Bader charges", "method": {"name": "r²SCAN, with Bader's analysis of the density", "program": "our DFT code", "known_error": "In our tests on over 100 crystals, our DFT code's and VASP's mean charges of an element differed by 0.01 e in the median, and by about 0.3 e at most, in perchlorates, where our DFT code's match a calculation with all the electrons."}, "notes": ["A Bader charge is not an oxidation state: in a salt it's usually smaller, and in an alloy it also counts how the atoms share the space.", "Our own script averages the atoms' charges, and gives any maximum of the density on a bond between two like atoms of a non-metal or metalloid to those atoms.", "Electrons between the atoms, as in an electride, count as an atom's unless the density has a maximum there.", "The values leave out spin–orbit coupling."], "structure": {"cell": {"a": 3.186, "c": 6.387}, "sites": [["Nb", "1a", 0, 0, 0], ["W", "1b", 0, 0, 0.5], ["Mo", "2h", 0.5, 0.5, 0.255]], "relaxed_in": "r²SCAN", "starting_structure": "a calculated one from the Open Quantum Materials Database"}, "values": {"mean_charges_e": {"Nb": 0.64, "W": -0.12, "Mo": -0.26}, "mean_basin_volumes_Å3": {"Nb": 14.6, "W": 17.0, "Mo": 16.6}}, "ground_state": {"method": "r²SCAN", "program": "our DFT code", "energy_above_hull_meV_per_atom": 16, "magnetic_order": "none"}, "notes_on_the_results": {"notes": ["The remaining notes are on the crystal's structure and ground state.", "The crystal lies 16 meV per atom above another structure of this formula, one from OQMD in space group Fm-3m."]}, "run_times": {"this_property": ["Our DFT code, r²SCAN single point with Bader charges (4 atoms, 3,150 k-points): 34 s on 4 vCPUs (Intel Xeon)."]}}